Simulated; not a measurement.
{"formula": "TaMn3Pt12", "space_group": "P4/mmm", "property": "relaxed structure and formation energy", "method": {"name": "r²SCAN", "program": "our DFT code", "known_error": "On magnetic metals in our tests, it missed measured formation enthalpies by 0.08 eV per atom and volumes by 2% on average. Its competing phases and elements may have used any of our builds. Put on one zero, their energies agreed within 0.13 meV per atom in nine of ten, but about one magnetic run in fifty ended in another state."}, "notes": ["A learned potential took the relaxation's first steps, and DFT finished it. No distortion of lower symmetry was looked for, except any that an order of spins or orbitals brings, so the crystal may be unstable against one.", "The values with spin–orbit coupling rest on a further run, with no atom moved and the spins started along c. All the others leave it out. In our tests on six compounds, our DFT code and VASP differed by 0.01 eV per atom on average in the coupling's effect on the formation energy.", "The hull is built from a list of measured and predicted phases of these elements, in the same method. Most of those were relaxed by a learned potential and then loosely by DFT, which in a few left the potential's cell as it was.", "In our tests the cohesive energies of 22 transition metals missed by 0.4 eV per atom on average, and a compound carries its elements' errors in proportion.", "The states at the Fermi level are averaged over about 0.1 eV.", "A label such as Mn1 counts that element's sites, in the structure's order.", "The formation energy is relative to bcc Ta, antiferromagnetic δ-Mn (lower in r²SCAN than its usual form) and fcc Pt.", "Our list of phases has no other structure of this formula, so none was compared.", "r²SCAN can give a metal moments that are too large, or that the real one lacks, and can choose the wrong order."], "caution": "Some of these results are doubtful; see the notes after them.", "structure": {"cell": {"a": 3.935, "c": 15.645}, "sites": [["Ta", "1a", 0, 0, 0], ["Mn", "1b", 0, 0, 0.5], ["Mn", "2g", 0, 0, 0.2548], ["Pt", "1c", 0.5, 0.5, 0], ["Pt", "1d", 0.5, 0.5, 0.5], ["Pt", "2h", 0.5, 0.5, 0.2503], ["Pt", "4i", 0, 0.5, 0.1241], ["Pt", "4i", 0, 0.5, 0.376]], "relaxed_in": "r²SCAN", "before_relaxation": {"source": "a calculated one from the Alexandria database", "space_group": "P4/mmm", "cell": {"a": 3.955, "c": 15.772}, "sites": [["Ta", "1a", 0, 0, 0], ["Mn", "1b", 0, 0, 0.5], ["Mn", "2g", 0, 0, 0.2549], ["Pt", "1c", 0.5, 0.5, 0], ["Pt", "1d", 0.5, 0.5, 0.5], ["Pt", "2h", 0.5, 0.5, 0.2509], ["Pt", "4i", 0, 0.5, 0.1246], ["Pt", "4i", 0, 0.5, 0.3762]]}}, "values": {"formation_energy_eV_per_atom": -0.594, "energy_above_hull_meV_per_atom": 11, "cohesive_energy_eV_per_atom": 5.96, "band_gap_eV": 0.0, "states_at_fermi_level_per_eV_per_atom": 0.64, "unenhanced_sommerfeld_coefficient_mJ_per_K2_per_mol_of_atoms": 1.51, "density_g_per_cm3": 18.42, "volume_Å3_per_atom": 15.14, "magnetic_order": "ferromagnetic", "kind_of_order_is_decided_in_this_method": false, "net_moment_μB_per_formula_unit": 14.2, "formation_energy_with_spin_orbit_eV_per_atom": -0.572, "band_gap_with_spin_orbit_eV": 0.0, "states_at_fermi_level_with_spin_orbit_per_eV_per_atom": 0.64, "dimensions_of_bonding": 3, "is_polar": false, "nearest_neighbours_Å": {"Mn–Pt": 2.73, "Pt–Pt": 2.76, "Ta–Pt": 2.76}, "neighbours": {"Ta": "12 Pt (8 at 2.76 and 4 at 2.78 Å) [cuboctahedron]", "Mn1 and Mn2": "12 Pt at 2.73 to 2.84 Å [cuboctahedron]", "Pt1": "8 Pt at 2.76 Å and 4 Ta at 2.78 Å [cuboctahedron]", "Pt2 and Pt3": "8 Pt at 2.76 to 2.79 Å and 4 Mn at 2.78 Å [cuboctahedron]", "Pt4": "2 Ta at 2.76 Å, 8 Pt (2 at 2.76, 4 at 2.78 and 2 at 2.79 Å) and 2 Mn at 2.84 Å [cuboctahedron]", "Pt5": "4 Mn (2 at 2.73 and 2 at 2.76 Å) and 8 Pt (2 at 2.76 and 6 at 2.78 Å) [cuboctahedron]"}, "shortest_distances_of_other_pairs_Å": {"Mn–Mn": 3.84, "Ta–Ta": 3.93, "Ta–Mn": 3.99}, "lowest_mixture_of_other_formulas": [{"formula": "TaMnPt6", "space_group": "P4/mmm", "share_of_atoms": 0.5, "formation_energy_eV_per_atom": -0.695, "structure_is_by_analogy": true}, {"formula": "MnPt3", "space_group": "Pm-3m", "share_of_atoms": 0.5, "formation_energy_eV_per_atom": -0.515, "structure_is_from": "the Materials Project"}], "energy_above_that_mixture_meV_per_atom": 11}, "notes_on_the_results": {"notes": ["The relaxed crystal is itself among the listed phases, one from Alexandria.", "The magnetic order is undecided, since the lowest states are too close to rank with confidence."]}, "run_times": {"relaxation_and_ground_state": ["The learned potential PET-OMat, first guess at the structure, which DFT may not use (16 atoms): 11 s on 4 vCPUs (AMD EPYC).", "Our DFT code, r²SCAN single point, 17 runs (spin-polarised): from 11 s (16 atoms, 32 k-points) to 4.2 min (64 atoms, 64 k-points, light settings) on 4 vCPUs, summing to 20 min.", "Our DFT code, r²SCAN single point, 3 runs (16 atoms, 243 k-points, spin-polarised, light settings): 6 to 26 s each on 16 vCPUs, summing to 42 s.", "Our DFT code, r²SCAN single point, 2 runs (spin-polarised): 4 s (16 atoms, 1,152 k-points) and 7 s (32 atoms, 576 k-points) on one H100 GPU.", "Our DFT code, r²SCAN relaxation (16 atoms, 196 k-points, spin-polarised, 5 steps): 2.0 min on 4 vCPUs (Intel Xeon Platinum 8259CL).", "Our DFT code, r²SCAN single point with band energies (16 atoms, 1,152 k-points, bands at 111 k-points, spin-polarised): 2.3 min on 4 vCPUs (Intel Xeon 6975P-C).", "Our DFT code, r²SCAN single point with density of states (16 atoms, 98 k-points, 784-point k-mesh for the density of states, spin-polarised): 74 s on 4 vCPUs (Intel Xeon 6975P-C).", "Our DFT code, r²SCAN+SOC single point with density of states (16 atoms, 98 k-points, 784-point k-mesh for the density of states): 5.1 min on 4 vCPUs (Intel Xeon 6975P-C).", "Together these used 2.2 vCPU-hours and 11 s of an H100."]}}